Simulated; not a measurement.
{"material": "amorphous SiO₂/largely crystalline HfO₂ with an oxide layer of 50% Lu and 50% Nd", "family": "dipole layers between amorphous silica and largely crystalline hafnia", "design": {"dopant": "Lu", "codopant": "Nd", "share": 50}, "added_cations_1e14_per_cm2": {"Lu": 3.63, "Nd": 3.63}, "method": "Learned potentials made this structure. NEP89 quenched the two films, and PET-MAD relaxed them, and then, with every mass set to 25 u, melted the middle of the stack at 5000 K, held it at 3200 K for 4.5 ps, cooled it to 1400 K in 9 ps and then to 100 K, and relaxed it. r²SCAN in our DFT code at 500 eV (PAW, Γ point, dipole correction) then relaxed it for up to 12 steps, towards 0.12 eV/Å. Atoms tagged 0 stayed where the potentials put them, and those tagged 2 moved as one body. The undoped stacks' and crystalline oxides' values were calculated beforehand in our DFT code, with the same PAW files. A threshold shift is the vacuum step of a blank, which is the same stack with a layer of HfO₂, less this stack's. The learned potential is poor for open 4f shells, so it melted La in place of Nd, and only the DFT relaxation tells the two apart. There Nd is trivalent, with its 4f electrons held in the core, so their levels are left out of the gap.", "check_against_measurements": "This method missed its check: for six elements, differences between mean shifts were 0.32 V off, where 0.25 was allowed and predicting no change gives 0.44. That supports a large change's direction, and not its size. The other quantities are unchecked. No measured shift was compared for Lu. No measured shift was compared for Nd.", "limits": "There is no silicon channel, gate metal or fixed charge, and the layer was put at the interface by hand. The potentials have no explicit long-range electrostatics. PET-MAD's energies favour large dipoles more than r²SCAN's do, so it probably exaggerates differences between layers. The slab's free faces can set its gap. The melt's height is fixed by an assumed volume for each oxide, which the added thickness mostly repeats.", "note": "This is one small glass. Its step scatters from glass to glass by 0.6 to 1.2 V, depending on the layer, so only the mean of many is a prediction. A state's shares are as our DFT code divides it among the atoms, and another division would give other shares.", "caution": "Some of these results are doubtful; see the notes after them.", "zero_of_the_shifts": "The blank only adds HfO₂ to HfO₂, which should shift nothing, yet its vacuum step lies 0.26 ± 0.05 V from that of the stack with no layer, for an unknown cause. So the zero of these shifts is unsure by about that much, and those from the blank were mostly more negative than the measured ones.", "threshold_shift_of_all_cells_V": {"mean": -0.295, "standard_error": 0.064, "cells": 128, "mean_from_the_stack_with_no_layer": -0.03}, "r2SCAN": {"vacuum_step_hafnia_less_silica_eV": -2.776, "slab_gap_eV": 3.432, "highest_filled_state_shares": {"Si": 0.02, "O": 0.83, "Hf": 0.0, "Nd": 0.0, "Lu": 0.14}, "lowest_empty_state_shares": {"Si": 0.0, "O": 0.4, "Hf": 0.6, "Nd": 0.0, "Lu": 0.0}, "threshold_shift_V": 0.754, "largest_force_left_eV_per_angstrom": 0.071, "dopants": {"Lu": {"effective_coordination_number": 4.93, "oxygen_bond_angstrom": 2.155, "share_of_its_oxygens_on_Si": 0.9, "share_of_its_oxygens_on_Hf": 0.3}, "Nd": {"effective_coordination_number": 5.57, "oxygen_bond_angstrom": 2.393, "share_of_its_oxygens_on_Si": 0.8, "share_of_its_oxygens_on_Hf": 0.36}}, "Si_O_Si_bridges": 35, "oxygens_on_one_Si": 26, "O_O_bonds": 0}, "structure_from_the_learned_potentials": {"cell_angstrom": [10.5, 10.5, 29.0], "elements": "Si O Si O Si O Si Si O O O Si O Si O O O Si O O O O Si O Si O O O O Si O O O O O O Si Si Si Si Si O O O O O Si O O O O O O O O O Si O O O Si Si O O O Si O Si O O Si Si O O Hf Hf O O Hf O Hf O O O O Hf Hf O Hf O Hf O O Hf O O O O O Hf O Hf O O O O Hf O O O O Hf O O Hf O O Hf Hf O O Hf O Hf Hf O Hf O O O Hf O O O Hf O O O O O O Hf Hf O O Nd Lu O O Nd Lu O O O Lu O O O O Lu O Nd O Nd", "tags": "01010000111111011111110110011001001011101000011110000010000101001101001012122112212112211222111221112121111122121111221112221212122122122212122211111111111111111111", "positions_angstrom": [[3.743, 9.258, 7.139], [5.695, 7.113, 12.554], [0.996, 9.025, 6.298], [5.934, 3.575, 10.524], [5.669, 6.847, 7.305], [3.729, 0.395, 7.352], [1.188, 6.043, 5.978], [9.689, 3.949, 5.747], [7.015, 9.362, 11.73], [1.939, 8.457, 15.921], [8.661, 4.462, 11.92], [8.716, 1.341, 9.195], [0.914, 0.733, 15.992], [9.655, 3.695, 10.884], [6.398, 7.084, 8.73], [5.84, 8.54, 16.632], [3.787, 2.533, 11.381], [6.272, 1.521, 15.114], [0.067, 4.611, 9.879], [8.783, 2.782, 9.902], [7.628, 8.05, 14.007], [3.697, 6.924, 14.461], [3.985, 4.706, 6.1], [1.724, 2.026, 13.661], [0.427, 3.042, 13.421], [5.349, 4.508, 5.174], [6.988, 3.467, 7.007], [8.898, 0.342, 10.459], [9.786, 2.564, 14.411], [10.188, 5.199, 8.412], [9.614, 4.097, 7.374], [1.168, 7.488, 10.001], [8.946, 6.193, 8.697], [3.477, 3.138, 6.338], [3.27, 8.057, 12.165], [4.702, 2.614, 8.42], [6.476, 8.512, 12.997], [8.471, 9.354, 10.935], [4.086, 6.857, 12.848], [4.295, 1.884, 7.035], [6.786, 4.481, 15.257], [2.595, 9.152, 5.99], [4.532, 5.652, 7.35], [8.241, 4.316, 5.041], [0.747, 9.041, 7.908], [1.91, 9.886, 10.402], [0.776, 8.57, 14.796], [8.338, 8.629, 9.492], [9.526, 8.624, 11.918], [8.18, 1.117, 6.003], [0.695, 7.567, 5.631], [9.844, 1.242, 8.012], [0.072, 10.287, 5.809], [0.232, 5.026, 5.16], [3.224, 0.198, 14.544], [2.716, 5.594, 5.574], [6.854, 4.629, 5.856], [5.634, 1.477, 6.223], [7.288, 1.22, 8.414], [5.955, 4.454, 13.804], [9.772, 1.103, 6.361], [1.705, 0.675, 14.607], [5.046, 8.304, 6.802], [3.22, 8.6, 8.532], [7.695, 6.623, 10.974], [7.86, 7.092, 9.448], [6.85, 6.189, 6.366], [1.732, 8.752, 9.185], [0.929, 5.877, 7.589], [10.278, 2.436, 5.563], [4.935, 2.402, 10.07], [7.044, 1.832, 6.918], [4.471, 6.597, 18.382], [3.071, 3.078, 21.946], [5.102, 1.319, 18.328], [1.822, 6.57, 23.532], [5.925, 4.824, 23.956], [9.616, 6.544, 18.238], [2.804, 10.066, 19.915], [0.675, 4.821, 23.959], [1.822, 3.072, 23.532], [8.948, 1.341, 20.106], [8.32, 3.072, 21.946], [6.491, 2.732, 18.799], [9.118, 3.55, 17.991], [9.734, 8.32, 22.428], [7.072, 3.073, 23.533], [0.744, 4.632, 13.738], [2.526, 2.909, 19.703], [0.678, 8.321, 23.953], [4.484, 8.324, 22.428], [5.599, 10.074, 22.143], [4.28, 4.839, 20.302], [2.071, 5.63, 14.928], [4.141, 1.283, 20.226], [0.677, 1.323, 23.955], [8.319, 6.575, 21.946], [1.605, 1.069, 19.862], [8.092, 5.362, 14.999], [5.391, 8.495, 18.576], [3.118, 4.826, 23.904], [5.396, 4.629, 18.479], [0.348, 6.569, 22.143], [1.234, 5.648, 16.696], [4.299, 8.363, 20.355], [8.893, 9.901, 17.797], [8.227, 9.978, 19.716], [9.511, 8.411, 20.27], [0.35, 3.073, 22.142], [3.069, 10.072, 21.945], [1.91, 8.232, 19.469], [9.735, 4.82, 22.429], [1.212, 3.02, 18.226], [0.922, 7.253, 13.82], [4.21, 3.441, 13.221], [7.061, 5.103, 19.544], [8.369, 1.326, 23.904], [1.821, 10.071, 23.529], [8.45, 6.572, 19.836], [5.328, 1.068, 16.364], [3.978, 3.09, 18.282], [9.735, 1.323, 22.428], [5.927, 1.322, 23.958], [7.071, 6.573, 23.531], [8.216, 3.23, 19.738], [3.119, 8.323, 23.903], [3.084, 6.545, 19.887], [3.119, 1.324, 23.897], [7.524, 0.456, 15.151], [8.366, 4.824, 23.901], [4.484, 4.824, 22.429], [9.567, 4.775, 20.283], [8.37, 8.323, 23.904], [8.319, 10.074, 21.947], [0.292, 4.747, 18.247], [5.598, 3.073, 22.144], [3.07, 6.573, 21.946], [5.928, 8.325, 23.955], [3.218, 4.07, 14.787], [0.346, 10.072, 22.142], [3.966, 5.322, 12.318], [4.487, 1.323, 22.427], [7.073, 10.073, 23.533], [5.598, 6.575, 22.141], [0.95, 9.865, 13.788], [9.387, 1.767, 16.413], [6.533, 5.069, 11.718], [0.181, 2.878, 11.831], [7.129, 8.01, 19.387], [9.191, 6.338, 13.28], [4.063, 9.008, 15.447], [7.115, 2.879, 15.539], [6.363, 10.382, 19.063], [5.369, 1.834, 13.796], [7.782, 9.04, 15.879], [9.863, 8.464, 15.556], [5.933, 4.896, 16.583], [3.893, 9.985, 18.17], [1.749, 5.065, 19.656], [1.15, 8.459, 11.79], [5.26, 0.836, 10.305], [3.98, 0.039, 11.842], [5.321, 9.358, 13.723], [0.316, 8.468, 17.82]]}, "structure_after_r2SCAN": {"cell_angstrom": [10.5, 10.5, 29.0], "elements": "Si O Si O Si O Si Si O O O Si O Si O O O Si O O O O Si O Si O O O O Si O O O O O O Si Si Si Si Si O O O O O Si O O O O O O O O O Si O O O Si Si O O O Si O Si O O Si Si O O Hf Hf O O Hf O Hf O O O O Hf Hf O Hf O Hf O O Hf O O O O O Hf O Hf O O O O Hf O O O O Hf O O Hf O O Hf Hf O O Hf O Hf Hf O Hf O O O Hf O O O Hf O O O O O O Hf Hf O O Nd Lu O O Nd Lu O O O Lu O O O O Lu O Nd O Nd", "tags": "01010000111111011111110110011001001011101000011110000010000101001101001012122112212112211222111221112121111122121111221112221212122122122212122211111111111111111111", "positions_angstrom": [[3.743, 9.258, 7.139], [5.546, 7.01, 12.24], [0.996, 9.025, 6.298], [5.55, 3.528, 10.776], [5.669, 6.847, 7.305], [3.729, 0.395, 7.352], [1.188, 6.043, 5.978], [9.689, 3.949, 5.747], [6.936, 9.32, 11.544], [1.865, 8.397, 15.822], [8.701, 4.457, 11.824], [8.703, 1.364, 9.172], [0.786, 0.585, 15.889], [9.655, 3.645, 10.787], [6.398, 7.084, 8.73], [5.872, 8.52, 16.358], [3.488, 2.355, 11.202], [6.264, 1.486, 14.753], [0.103, 4.572, 9.846], [8.672, 2.848, 9.806], [7.523, 7.861, 13.733], [3.701, 6.91, 14.336], [3.985, 4.706, 6.1], [1.575, 1.839, 13.526], [0.353, 2.897, 13.225], [5.349, 4.508, 5.174], [6.988, 3.467, 7.007], [8.863, 0.395, 10.458], [9.694, 2.548, 14.24], [10.188, 5.199, 8.412], [9.614, 4.097, 7.374], [1.156, 7.477, 9.946], [8.946, 6.193, 8.697], [3.477, 3.138, 6.338], [3.209, 8.138, 12.079], [4.702, 2.614, 8.42], [6.386, 8.379, 12.732], [8.435, 9.388, 10.853], [3.958, 6.871, 12.702], [4.295, 1.884, 7.035], [6.767, 4.469, 14.949], [2.595, 9.152, 5.99], [4.532, 5.652, 7.35], [8.241, 4.316, 5.041], [0.747, 9.041, 7.908], [1.9, 9.903, 10.36], [0.762, 8.384, 14.647], [8.365, 8.685, 9.387], [9.466, 8.661, 11.859], [8.18, 1.117, 6.003], [0.695, 7.567, 5.631], [9.844, 1.242, 8.012], [0.072, 10.287, 5.809], [0.232, 5.026, 5.16], [3.146, 0.114, 14.416], [2.716, 5.594, 5.574], [6.854, 4.629, 5.856], [5.634, 1.477, 6.223], [7.288, 1.22, 8.414], [5.943, 4.48, 13.497], [9.772, 1.103, 6.361], [1.607, 0.542, 14.507], [5.046, 8.304, 6.802], [3.22, 8.6, 8.532], [7.783, 6.709, 10.948], [7.887, 7.151, 9.399], [6.85, 6.189, 6.366], [1.736, 8.752, 9.162], [0.929, 5.877, 7.589], [10.278, 2.436, 5.563], [4.752, 2.294, 10.043], [7.044, 1.832, 6.918], [4.393, 6.651, 18.008], [2.95, 3.133, 21.543], [5.023, 1.365, 17.933], [1.702, 6.625, 23.129], [5.805, 4.88, 23.553], [9.637, 6.62, 17.862], [2.741, 10.104, 19.504], [0.555, 4.876, 23.555], [1.702, 3.128, 23.129], [8.861, 1.407, 19.723], [8.2, 3.127, 21.543], [6.397, 2.783, 18.42], [9.027, 3.588, 17.59], [9.614, 8.375, 22.025], [6.952, 3.128, 23.13], [0.742, 4.482, 13.412], [2.417, 2.943, 19.282], [0.557, 8.376, 23.549], [4.364, 8.38, 22.025], [5.479, 10.129, 21.739], [4.182, 4.894, 19.914], [2.193, 5.366, 14.495], [4.043, 1.326, 19.831], [0.557, 1.378, 23.552], [8.199, 6.631, 21.542], [1.515, 1.076, 19.46], [8.104, 5.306, 14.761], [5.362, 8.534, 18.259], [2.998, 4.881, 23.501], [5.307, 4.673, 18.098], [0.228, 6.624, 21.739], [1.246, 5.44, 16.21], [4.199, 8.403, 19.976], [8.778, 9.99, 17.424], [8.126, 10.046, 19.35], [9.454, 8.486, 19.87], [0.23, 3.128, 21.739], [2.948, 10.127, 21.541], [1.823, 8.288, 19.09], [9.614, 4.876, 22.026], [1.08, 3.005, 17.853], [0.947, 7.132, 13.613], [4.238, 3.403, 12.818], [6.998, 5.182, 19.105], [8.249, 1.381, 23.501], [1.701, 10.126, 23.126], [8.42, 6.618, 19.425], [5.343, 1.03, 16.016], [3.881, 3.12, 17.882], [9.615, 1.378, 22.025], [5.806, 1.378, 23.554], [6.95, 6.629, 23.128], [8.129, 3.304, 19.325], [2.999, 8.378, 23.5], [2.975, 6.595, 19.47], [2.998, 1.38, 23.494], [7.535, 0.447, 14.787], [8.246, 4.879, 23.498], [4.364, 4.879, 22.026], [9.47, 4.83, 19.903], [8.25, 8.378, 23.501], [8.198, 10.129, 21.544], [0.233, 4.777, 17.762], [5.478, 3.128, 21.74], [2.949, 6.628, 21.542], [5.807, 8.381, 23.552], [3.292, 3.78, 14.497], [0.226, 10.127, 21.739], [3.508, 5.36, 12.34], [4.366, 1.378, 22.023], [6.952, 10.128, 23.13], [5.478, 6.63, 21.738], [0.887, 9.729, 13.7], [9.284, 1.723, 16.179], [6.652, 5.051, 11.532], [0.081, 2.66, 11.65], [7.081, 8.076, 19.088], [9.237, 6.332, 13.131], [4.011, 8.926, 15.29], [7.046, 2.861, 15.219], [6.265, 10.447, 18.753], [5.348, 1.753, 13.434], [7.742, 9.012, 15.503], [9.8, 8.255, 15.318], [5.863, 4.921, 16.225], [3.856, 9.993, 17.764], [1.666, 5.1, 19.201], [1.075, 8.484, 11.709], [5.215, 0.786, 10.283], [3.901, -0.012, 11.842], [5.287, 9.244, 13.537], [0.189, 8.642, 17.534]]}, "notes_on_the_results": {"known_limit": "Where our DFT code holds a lanthanide's 4f shell in the core, it uses pslibrary's PAW files with an added f projector. That projector was set by agreement with VASP, so a repeat in VASP isn't wholly independent. "}, "run_times": ["melt and quench of 2 cells with the learned potential PET-MAD, 64 runs (164 atoms): 2,451 to 6,297 s each on 4 vCPUs (AMD EPYC, Intel Xeon).", "r²SCAN relaxation in our DFT code, 128 runs (164 atoms): 128 to 1,250 s each on 16 vCPUs (AMD EPYC, Intel Xeon).", "HSE06 single point in our DFT code, 4 runs (164 atoms): 422 to 1,020 s each on 16 vCPUs (AMD EPYC, Intel Xeon)."]}